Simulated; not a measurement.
{"material": "amorphous Ta₅₇Hf₂₃Nb₂₀ oxide", "family": "optical oxide films and glasses", "design": {"base": "Ta", "second": "Nb", "second_percent": 20, "third": "Hf", "third_percent": 23, "fourth": null, "fourth_percent": 0}, "nominal_atomic_percent": {"Hf": 6.79, "Nb": 5.91, "O": 70.46, "Ta": 16.84}, "method": "One cell of this glass, which learned potentials quenched from the melt and DFT then relaxed. One cell's values scatter about the glass's. Springs kept the hot anions from pairing. So fast a quench leaves more disorder than a real glass has, and the composition may really crystallise or unmix. VASP then calculated the cells in r²SCAN+rVV10 at one k-point, without spin. A cell counts as relaxed if no force is over 0.15 eV/Å. A learned potential proposes how the ions follow a strain or a field, and directions in which it slides are pinned. That can leave one cell's modulus a fifth too high. The moduli are Voigt's averages, an upper bound. Neighbours are counted within 1.32 times the cation's usual distance to its three nearest anions, and their means are over the cations. The mean bond length averages each kind of bond's median. The formation energy is from the elements' crystals and molecules, whose runs had their own cutoff and k-meshes, with no correction. The electrons' responses are plain r²SCAN's. The spectrum is of independent electrons on a finer mesh, with the empty bands raised by HSE06's shift. Tauc's line is fitted where α is 30,000 to 200,000 per cm, and no gap is given where it ends well below the cells' lowest transitions. The index is at 633 nm, from ε∞ in a finite field, with that spectrum's dispersion.", "check_against_measurements": {"summary": "Against measurements on dense films and bulk glasses of oxides and oxynitrides, this method's mean error, and its root-mean-square error in a change, were: density 1% low and 5% (45 cases); Young's modulus 18% low and 21% (29 cases); index 1% high and 3% (34 cases); dielectric constant κ 3% low and 37% (76 cases); Tauc gap 13% low and 23% (31 cases, and 1 with no value). Over amorphous materials of all sorts, they were 1% high and 2% for 50 bond lengths, and 1% high and 13% for 53 coordination numbers. No formation energy or thermal conductivity was compared.", "properties": {"density": {"bar": "met", "least_change_taken_as_resolved": "12%"}, "Young's modulus": {"bar": "missed, with an error in a change of 21% (23% among films), against a bar of 11% and 64% for predicting no change", "least_change_taken_as_resolved": "26%"}, "refractive index": {"bar": "missed, with an error in a change of 4.1% among films, against a bar of 3.5% and 19% for predicting no change", "least_change_taken_as_resolved": "7%"}, "dielectric constant κ": {"bar": "missed, with an error in a change of 37% (45% among films), against a bar of 15% and 90% for predicting no change", "least_change_taken_as_resolved": "57%"}, "Tauc gap": {"bar": "missed, with an error in a change of 23%, against a bar of 9% and 39% for predicting no change", "least_change_taken_as_resolved": "26%"}, "mean bond length": {"bar": "missed, with an error in a change of 2.7% among films, against a bar of 2% and 22% for predicting no change", "least_change_taken_as_resolved": "4%"}, "mean coordination number": {"bar": "missed, with an error in a change of 13% (15% among films), against a bar of 10% and 69% for predicting no change", "least_change_taken_as_resolved": "17%"}}}, "atoms_in_the_cell": {"Hf": 7, "Nb": 6, "O": 69, "Ta": 16}, "density_g_per_cm3": 7.032, "youngs_modulus_gpa": 86.041, "mean_coordination": 5.862, "mean_bond_length_angstrom": 1.998, "formation_energy_ev_per_atom": -3.106, "static_dielectric_constant": 21.224, "refractive_index": 2.093, "tauc_gap_ev": 4.449, "bulk_modulus_gpa": 80.75, "shear_modulus_gpa": 32.532, "electronic_dielectric_constant": 4.197, "hse06_gap_between_levels_at_gamma_ev": 4.077, "failures": [], "structure_from_the_learned_potential": {"cubic_cell_side_angstrom": 11.184, "positions_angstrom": {"Hf": [[2.929, 1.588, 8.729], [6.3, 4.586, 2.024], [7.428, 6.799, 6.582], [0.294, 6.521, 6.794], [1.943, 9.427, 6.422], [4.169, 4.73, 10.503], [5.101, 1.613, 1.418]], "Nb": [[4.884, 9.884, 10.118], [1.772, 5.141, 2.162], [10.677, 1.881, 10.173], [9.211, 4.442, 4.71], [7.654, 4.541, 9.748], [11.121, 5.319, 10.248]], "O": [[7.644, 3.961, 0.693], [7.677, 5.355, 5.355], [0.508, 3.553, 10.304], [5.71, 3.005, 3.085], [9.619, 1.089, 5.788], [8.151, 5.062, 2.822], [5.497, 9.988, 5.887], [6.183, 8.731, 3.289], [6.087, 5.392, 10.286], [7.267, 1.333, 1.858], [3.698, 6.743, 10.907], [9.335, 3.105, 9.168], [9.123, 7.781, 3.102], [1.401, 1.255, 10.111], [4.886, 1.13, 7.994], [7.591, 11.042, 4.07], [10.659, 1.127, 8.391], [5.757, 6.448, 7.698], [1.344, 5.047, 6.14], [0.571, 8.111, 5.433], [1.121, 6.733, 10.55], [10.364, 5.993, 4.747], [3.218, 0.783, 1.267], [1.918, 2.661, 7.407], [10.767, 0.263, 0.171], [1.438, 7.961, 7.851], [9.784, 2.566, 0.744], [1.56, 10.111, 1.719], [1.119, 9.412, 9.883], [9.972, 9.869, 4.27], [3.889, 4.647, 6.107], [3.426, 1.859, 5.398], [3.039, 8.996, 0.077], [3.32, 7.873, 5.874], [7.998, 5.502, 8.255], [8.388, 0.854, 10.446], [8.427, 10.024, 1.585], [3.261, 10.251, 4.898], [3.146, 6.175, 8.522], [3.756, 8.977, 2.859], [3.356, 11.089, 10.022], [5.286, 6.312, 1.914], [11.137, 5.273, 1.351], [4.036, 8.728, 8.882], [7.78, 1.253, 7.699], [1.534, 0.601, 3.612], [9.982, 0.849, 2.833], [3.687, 3.236, 9.428], [10.21, 3.714, 3.182], [2.614, 4.464, 0.724], [6.385, 10.276, 9.085], [7.989, 8.437, 5.275], [10.905, 5.637, 8.499], [4.853, 0.498, 3.143], [2.572, 6.797, 2.23], [5.616, 0.652, 10.909], [2.201, 4.146, 3.633], [5.498, 8.862, 0.417], [5.567, 7.149, 5.368], [6.653, 2.927, 9.431], [0.589, 10.719, 5.892], [9.303, 5.36, 10.845], [8.093, 2.775, 4.406], [5.004, 3.536, 0.754], [0.596, 2.354, 5.073], [5.986, 1.47, 5.648], [9.68, 3.752, 6.411], [2.87, 11.009, 7.347], [9.537, 7.28, 6.73]], "Ta": [[2.937, 10.885, 2.881], [8.997, 0.611, 1.285], [4.18, 7.723, 1.347], [6.843, 1.03, 9.367], [9.433, 4.29, 1.562], [10.978, 0.563, 4.56], [9.881, 8.012, 4.848], [4.414, 0.495, 6.219], [6.789, 1.577, 4.003], [4.127, 6.281, 6.851], [1.687, 10.68, 11.1], [9.404, 2.088, 7.36], [2.428, 7.826, 9.639], [4.8, 8.751, 4.702], [2.093, 3.33, 5.653], [7.948, 9.335, 3.332]]}}, "structure_relaxed_by_dft": {"cubic_cell_side_angstrom": 11.109, "positions_angstrom": {"Hf": [[2.903, 1.564, 8.667], [6.23, 4.556, 1.955], [7.346, 6.781, 6.564], [0.306, 6.451, 6.72], [1.925, 9.364, 6.411], [4.087, 4.734, 10.376], [5.045, 1.611, 1.386]], "Nb": [[4.864, 9.803, 10.055], [1.725, 5.084, 2.163], [10.627, 1.878, 10.106], [9.155, 4.417, 4.661], [7.567, 4.523, 9.692], [11.01, 5.288, 10.146]], "O": [[7.591, 3.866, 0.662], [7.656, 5.373, 5.306], [0.537, 3.542, 10.23], [5.667, 2.993, 3.048], [9.526, 1.106, 5.73], [8.085, 5.032, 2.778], [5.478, 9.898, 5.869], [6.113, 8.655, 3.234], [6.031, 5.393, 10.309], [7.194, 1.31, 1.83], [3.649, 6.721, 10.875], [9.293, 3.108, 9.126], [9.066, 7.696, 3.07], [1.425, 1.274, 10.089], [4.91, 1.084, 7.98], [7.517, 10.957, 4.014], [10.633, 1.123, 8.329], [5.658, 6.434, 7.673], [1.561, 5.111, 6.125], [0.556, 8.104, 5.422], [1.061, 6.701, 10.472], [10.382, 5.959, 4.751], [3.181, 0.744, 1.232], [1.874, 2.658, 7.371], [10.709, 0.231, 0.151], [1.462, 7.843, 7.802], [9.752, 2.53, 0.747], [1.502, 10.046, 1.768], [1.153, 9.377, 9.767], [9.88, 9.81, 4.227], [4.001, 4.507, 6.093], [3.408, 1.831, 5.361], [3.006, 8.955, 0.114], [3.276, 7.797, 5.822], [7.902, 5.474, 8.188], [8.339, 0.861, 10.36], [8.368, 9.92, 1.524], [3.241, 10.187, 4.901], [3.149, 6.018, 8.57], [3.689, 8.92, 2.887], [3.341, 10.998, 9.949], [5.215, 6.273, 1.964], [11.053, 5.243, 1.285], [4.008, 8.641, 8.807], [7.76, 1.255, 7.633], [1.539, 0.688, 3.607], [9.922, 0.841, 2.787], [3.716, 3.179, 9.338], [10.195, 3.736, 3.146], [2.583, 4.444, 0.712], [6.369, 10.176, 9.01], [7.899, 8.399, 5.219], [10.804, 5.545, 8.384], [4.811, 0.513, 3.143], [2.504, 6.746, 2.225], [5.583, 0.633, 10.825], [2.234, 4.101, 3.628], [5.468, 8.78, 0.426], [5.503, 7.045, 5.328], [6.593, 2.926, 9.328], [0.599, 10.677, 5.853], [9.191, 5.363, 10.774], [8.063, 2.776, 4.348], [4.945, 3.503, 0.712], [0.566, 2.402, 5.056], [5.969, 1.473, 5.631], [9.63, 3.776, 6.379], [2.867, 10.953, 7.318], [9.453, 7.258, 6.689]], "Ta": [[2.899, 10.827, 2.891], [8.916, 0.592, 1.236], [4.126, 7.682, 1.385], [6.764, 1.017, 9.252], [9.358, 4.267, 1.522], [10.892, 0.594, 4.525], [9.804, 7.959, 4.825], [4.421, 0.467, 6.185], [6.736, 1.567, 3.962], [4.038, 6.17, 6.818], [1.667, 10.619, 11.062], [9.377, 2.106, 7.314], [2.414, 7.772, 9.596], [4.76, 8.656, 4.682], [2.127, 3.304, 5.61], [7.891, 9.248, 3.277]]}}, "run_times": ["melt and quench on the learned potential PET-MAD-S 1.6 (with VASP's single points, to correct its pressure), 6 runs (98 to 102 atoms): 6,443 to 7,236 s each on 4 vCPUs (AMD EPYC).", "r²SCAN+rVV10 relaxation in VASP, 6 runs (98 to 102 atoms): 611 to 2,812 s each on 16 vCPUs (AMD EPYC, Intel Xeon).", "r²SCAN response to a field in VASP, 4 runs (98 to 102 atoms): 2,091 to 3,770 s each on 16 vCPUs (AMD EPYC, Intel Xeon).", "r²SCAN+rVV10 force constants in VASP, 4 runs (98 to 102 atoms): 605 to 1,443 s each on 16 vCPUs (AMD EPYC, Intel Xeon).", "r²SCAN+rVV10 elastic constants in VASP, 6 runs (98 to 102 atoms): 1,119 to 1,594 s each on 16 vCPUs (AMD EPYC, Intel Xeon).", "HSE06 levels in VASP, 4 runs (98 to 102 atoms): 286 to 396 s each on 16 vCPUs (AMD EPYC).", "r²SCAN optical spectrum in VASP, 4 runs (98 to 102 atoms): 774 to 1,276 s each on 16 vCPUs (AMD EPYC).", "r²SCAN response to a field in VASP (again, by damped steps, as the Born charges had missed their sum rule) (98 atoms): 4,994 s on 16 vCPUs (AMD EPYC)."]}